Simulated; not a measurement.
{"formula": "SrCa2WO6", "space_group": "R3", "property": "band gap under pressure", "method": {"name": "r²SCAN, from cells of slightly less and more volume with the shape and atoms relaxed, at 0 K", "program": "dft", "known_error": "In our tests of r²SCAN on nine mostly stiff crystals without moments, the gap's dE/d ln V was on average 1.0 eV from the measured one and its dE/dP 7 meV per GPa, though a soft crystal's error per GPa can be many times that."}, "notes": ["The slopes leave out spin–orbit coupling, which can change them.", "The remaining notes are on the crystal's structure and ground state.", "In a wide-gap oxide of Ti, V, Nb, Ta, Mo or W, the gap in r²SCAN is typically 0 to 15% below the measured edge of absorption, by our tests.", "With spin–orbit coupling a gap in r²SCAN is usually too narrow, so it needn't be nearer the real one than the gap without."], "values": {"gap_slope_with_pressure_meV_per_GPa": 13.1, "gap_slope_with_log_volume_eV": -1.42, "least_direct_gap_slope_with_log_volume_eV": -1.6, "hydrostatic_bulk_modulus_GPa": 108}, "structure": {"cell": {"a": 5.742, "c": 14.937}, "sites": [["Sr", "3a", 0, 0, 0], ["Ca", "3a", 0, 0, 0.2203], ["Ca", "3a", 0, 0, 0.7256], ["W", "3a", 0, 0, 0.5159], ["O", "9b", 0.0668, 0.3649, 0.1183], ["O", "9b", 0.0734, 0.6706, 0.2679]], "relaxed_in": "r²SCAN", "starting_structure": "a calculated one from the Alexandria database"}, "ground_state": {"method": "r²SCAN", "program": "dft", "energy_above_hull_meV_per_atom": 81, "band_gap_eV": 3.97, "band_gap_with_spin_orbit_eV": 3.82, "magnetic_order": "none"}, "notes_on_the_results": {"notes": ["With 2% less and more volume (steps of 0.02 in ln V), and the shape and atoms relaxed, the pressure changes by +2.26 and −2.06 GPa, which is a bulk modulus of 108 GPa. Each 1% of volume changes a by 0.24% and c by 0.52%.", "The r²SCAN gap changes by +30 meV when squeezed and by −27 meV when stretched, so dE/d ln V is −1.42 eV and dE/dP is 13.1 meV per GPa.", "The least direct gap changes by +32 meV when squeezed and by −32 meV when stretched, so its dE/d ln V is −1.60 eV and its dE/dP is 14.8 meV per GPa."]}, "run_times": {"this_property": ["r²SCAN relaxation in a fixed cell, 5 runs (10 atoms, 320 k-points): from 10 s (3 steps) to 18 s (5 steps) on 16 vCPUs (AMD EPYC), summing to 69 s.", "r²SCAN single point with band energies, 3 runs (10 atoms, 4×4×4 k-mesh, bands at 44 k-points): 11 to 13 s each on 4 vCPUs (AMD EPYC), summing to 36 s.", "Together these used 21 vCPU-minutes."]}}